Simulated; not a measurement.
{"formula": "YAu8Ga2", "space_group": "C2/m", "property": "Bader charges", "method": {"name": "r²SCAN, with Bader's analysis of the density", "program": "our DFT code", "known_error": "In our tests on over 100 crystals, our DFT code's and VASP's mean charges of an element differed by 0.01 e in the median, and by about 0.3 e at most, in perchlorates, where our DFT code's match a calculation with all the electrons."}, "notes": ["Sites are numbered by element in the order of the structure's list, and are given only where an element's atoms differ by 0.05 e or more.", "A Bader charge is not an oxidation state: in a salt it's usually smaller, and in an alloy it also counts how the atoms share the space.", "Our own script averages the atoms' charges, and gives any maximum of the density on a bond between two like atoms of a non-metal or metalloid to those atoms.", "Electrons between the atoms, as in an electride, count as an atom's unless the density has a maximum there.", "The values leave out spin–orbit coupling."], "structure": {"cell": {"a": 14.143, "b": 4.226, "c": 7.806, "beta": 119.08}, "sites": [["Y", "2a", 0, 0, 0], ["Au", "4i", 0.097, 0, 0.4701], ["Au", "4i", 0.1831, 0, 0.8946], ["Au", "4i", 0.3344, 0, 0.7057], ["Au", "4i", 0.4594, 0, 0.2535], ["Ga", "4i", 0.2793, 0, 0.293]], "relaxed_in": "r²SCAN", "starting_structure": "a calculated one from the Alexandria database"}, "values": {"mean_charges_e": {"Y": 1.9, "Au": -0.41, "Ga": 0.68}, "charges_of_unlike_sites_e": {"Au1": -0.28, "Au2": -0.38, "Au3": -0.59, "Au4": -0.38}, "mean_basin_volumes_Å3": {"Y": 14.8, "Au": 20.5, "Ga": 12.7}}, "ground_state": {"method": "r²SCAN", "program": "our DFT code", "energy_above_hull_meV_per_atom": 39, "magnetic_order": "none"}, "run_times": {"this_property": ["Our DFT code, r²SCAN single point with Bader charges (11 atoms, 480 k-points): 21 s on 16 vCPUs (AMD EPYC)."]}}